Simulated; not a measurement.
{"formula": "Tl3CdNp2O9", "space_group": "P-3m1", "property": "magnetic ground state among collinear orders", "method": {"name": "r²SCAN", "program": "dft", "known_error": "On compounds of Ce, Yb and the actinides in our tests, it told rightly whether a magnet has a net moment or is an antiferromagnet in 29 of 41, and gave moments to 30 of 43 that have no magnetic order."}, "notes": ["The moments are spins alone, and a site's is that within a sphere whose radius is about 0.4 of its atom's shortest bond.", "A label such as O2 counts that element's sites, in the structure's order.", "The values with spin–orbit coupling rest on a further run, with no atom moved and the spins started along c. All the others leave it out. A small change in an actinide's spin doesn't show that the coupling matters little.", "A partly filled 5f shell has several states in r²SCAN, and a calculation can end in one that is up to 0.1 eV per atom above the lowest, with another gap and another ranking of the magnetic orders.", "The moments on neptunium are the spins alone, without the orbital moment, which opposes the spin and is usually as large or larger. The real moments on neptunium, and their order, may be quite different, or they may vanish.", "r²SCAN puts the filled 5f levels of neptunium too high and the empty ones too low, so the real gap may be much wider than r²SCAN's, as it was by 1.5 to 2 eV in our tests of three dioxides.", "With spin–orbit coupling a gap in r²SCAN is usually too narrow, so it needn't be nearer the real one than the gap without."], "caution": "Some of these results are doubtful; see the notes after them.", "values": {"magnetic_order": "ferromagnetic", "kind_of_order_is_decided_in_this_method": false, "net_moment_μB_per_formula_unit": 1.0, "magnetisation_T": 0.049, "site_moments_μB": {"Np": [0.99, -0.03], "O2": [0.0, -0.05]}, "with_spin_orbit": {"sizes_of_spin_moments_μB": {"Np": {"from": 0.03, "to": 0.91}}, "net_spin_moment_μB_per_formula_unit": 0.94}, "without_it_on_the_same_k_points": {"sizes_of_spin_moments_μB": {"Np": {"from": 0.03, "to": 0.99}}, "net_spin_moment_μB_per_formula_unit": 1.0}}, "structure": {"cell": {"a": 6.058, "c": 7.442}, "sites": [["Tl", "1a", 0, 0, 0], ["Tl", "2d", "1/3", "2/3", 0.3498], ["Cd", "1b", 0, 0, 0.5], ["Np", "2d", "1/3", "2/3", 0.8351], ["O", "3e", 0.5, 0, 0], ["O", "6i", 0.1785, 0.8215, 0.6842]], "relaxed_in": "r²SCAN", "starting_structure": "a calculated one from the Alexandria database"}, "ground_state": {"method": "r²SCAN", "program": "dft", "energy_above_hull_meV_per_atom": 71}, "notes_on_the_results": {"notes": ["By their coarse meshes of k-points, the list's energies can be several meV off.", "The magnetic order is undecided, since the orders that were compared may have ended in different structures or states. The values are for the one that ends lowest.", "This is the lowest state found from 13 collinear starts. The list's distances and energies, per magnetic atom, are from rougher runs with fewer k-points, on the structure relaxed from parallel spins. With the full k-points, and relaxed only where that promised a gain, the best other state lies 132 meV per magnetic atom higher. The list leaves out further states, from +3.2 up. In the list, the states at −3.5, 0 and +1.9 are metals. The atoms that count as magnetic here are half of the Np.", "In its magnetic order, a distortion shifts atoms by up to 0.06 Å, which is averaged out in the structure that is given. Before that averaging, half of Np has 6 O (3 at 1.97 and 3 at 2.09 Å) and half has 6 O (3 at 1.98 and 3 at 2.18 Å).", "The spins lie far apart for so large a coupling. So the final difference probably comes from a distortion or a state that only one of the orders reached."]}}